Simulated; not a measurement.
{"formula": "LaAuO", "space_group": "P4/nmm", "property": "lattice thermal conductivity", "of": {"temperature_K": 300}, "method": {"name": "the phonons' Boltzmann equation by relaxation times, with three-phonon and isotope scattering, and wave-like tunnelling between branches, on forces from r²SCAN", "program": "The DFT code and phono3py 4.13, with our own scripts for the force constants", "known_error": "In our tests near 300 K, some in PBEsol, crystals that were too anharmonic for this method or had imaginary modes came out at 0.3 to 4 times the measured value."}, "notes": ["The crystal is taken as perfectly ordered, and any mixing of its elements on one kind of site, as in a solid solution, would usually lower the conductivity, and greatly if their masses differ widely.", "The values leave out spin–orbit coupling."], "caution": "Some of these results are doubtful; see the notes after them.", "structure": {"origin_choice": 2, "cell": {"a": 4.05, "c": 7.562}, "sites": [["La", "2c", 0.25, 0.25, 0.1633], ["Au", "2c", 0.25, 0.25, 0.587], ["O", "2a", 0.75, 0.25, 0]], "relaxed_in": "r²SCAN", "starting_structure": "a calculated one, made by putting other elements into a structure from the Materials Project or the Crystallography Open Database and relaxing it with the learned potential PET-OMat"}, "values": {"conductivity_W_per_m_K": null}, "ground_state": {"method": "r²SCAN", "program": "dft", "energy_above_hull_meV_per_atom": 0, "magnetic_order": "none"}, "notes_on_the_results": {"notes": ["The conductivity isn't settled, since the fitted force constants give imaginary phonons, among them one of 7i cm⁻¹ at Z (in the Brillouin zone of P4/nmm), moving the atoms mostly perpendicular to c, with 48% of its kinetic energy on La and 47% on Au, which may be the fit's error or a real instability.", "With the imaginary modes simply left out, phono3py gives 2.2 W/(m K) at 300 K, as a mean over directions, with principal values from 0.88 to 2.9. That is by relaxation times and tunnelling, and without four-phonon scattering. It may be far off, and counts as no value. In our test in DFT, five real crystals with modes of up to 110i cm⁻¹ came out at 0.3 to 1.9 times their measured conductivities.", "In its harmonic spectrum, by frozen waves, a mode at Γ or on the zone's boundary is too soft, beside the calculation's noise, to be sure of its frequency or that it's real.", "The remaining notes are on the crystal's structure and ground state.", "In r²SCAN, a gap as narrow as this crystal's is often half the real one, or less."]}, "run_times": {"this_property": ["Drawing of randomly displaced supercells: 1 s on 4 vCPUs (AMD EPYC).", "r²SCAN single point, 100 runs: from 10 s (18 atoms, 48 k-points) to 42 s (30 atoms, 4×4×4 k-mesh) on 16 vCPUs (AMD EPYC), summing to 33 min.", "r²SCAN single point, 12 runs (18 atoms, 45 k-points): 28 to 37 s each on 4 vCPUs (AMD EPYC), summing to 6.6 min.", "r²SCAN DFPT permittivity and Born charges with their ground state (6 atoms, 192 k-points, 1,183-point k-mesh for the density and further k-points of its own for the field's response): 73 s on 4 vCPUs (AMD EPYC).", "phono3py, harmonic phonons, after a fit of force constants to given forces (6 atoms, 2,025 q-points): 8 s on 16 vCPUs (AMD EPYC).", "phono3py, phonon Boltzmann transport by relaxation times with three-phonon scattering, after a fit of force constants to given forces (6 atoms, 2,025 q-points): 98 s on 16 vCPUs (AMD EPYC).", "Together these used 9.9 vCPU-hours."]}}